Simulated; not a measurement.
{"formula": "Hf3NiRhPdAl3", "space_group": "P-6", "property": "optical response and colour of a metal", "method": {"name": "r²SCAN", "program": "dft", "known_error": "In our tests on 21 metals, its reflectance near 633 nm missed the measured one by 4 percentage points in the median, but by 19 to 28 in copper, TiN and AuAl₂, and in an earlier test by 38 in VN."}, "notes": ["The spectrum is that of independent particles, without local fields or spin–orbit coupling. The free electrons' damping isn't calculated, but taken as 0.1 eV. The transitions between bands are smeared by 0.1 eV, and their lifetimes, which would smooth peaks and dips, are left out.", "A reflectance is a flat surface's at normal incidence, and the colour is that of its mirror reflection in daylight. They and ε are means over polarisations. The film is free-standing and has that mean ε, and the sunlight is AM1.5G. The sphere is far smaller than the wavelength, and a value for a range is a mean over photon energy.", "The lowest plasmon is taken as the first energy at which ε₁ rises through zero with an ε₂ under 2, or under 5 if that zero is sharp. The strongest peak of energy loss can lie far higher. Over 8 eV ε₁ often grazes zero, so the plasmon can be many eV wide, and another zero could have counted. Its energy hasn't been tested against measurement."], "caution": "Some of these results are doubtful; see the notes after them.", "structure": {"cell": {"a": 7.143, "c": 3.364}, "sites": [["Hf", "3j", 0.0086, 0.4025, 0], ["Ni", "1a", 0, 0, 0], ["Rh", "1d", "1/3", "2/3", 0.5], ["Pd", "1f", "2/3", "1/3", 0.5], ["Al", "3k", 0.2496, 0.2467, 0.5]], "relaxed_in": "r²SCAN", "starting_structure": "a calculated one from the Open Quantum Materials Database"}, "values": {"unscreened_plasma_energy_of_free_electrons_eV": 3.21, "least_unscreened_plasma_energy_over_polarisations_eV": 1.24, "polarisation_of_plasmon_and_onset": "along c", "lowest_plasmon_eV": 16.97, "interband_onset_eV": null, "reflectance_percent": {"450 nm": 53, "550 nm": 55, "633 nm": 54, "650 nm": 55}, "permittivity_at_633_nm": {"ε1": 4.7, "ε2": 24}, "interband_ε2": {"0.5 eV": 15, "0.75 eV": 13, "1 eV": 39, "1.25 eV": 40, "1.5 eV": 28, "2 eV": 24, "3 eV": 15, "5 eV": 8.8}, "colour_CIELAB": {"L*": 79, "a*": -2, "b*": 1, "C*": 2}, "sunlight_absorbed_by_an_opaque_piece_percent": 43, "daylight_through_a_10_nm_film_percent": 18, "width_of_hyperbolic_range_eV": 0.49, "absorption_of_a_small_sphere_in_water_um2_per_um3": {"400 to 700 nm": 13, "700 to 1350 nm": 4.0}, "mean_interband_ε2_from_800_to_2500_nm": 27}, "ground_state": {"method": "r²SCAN", "program": "dft", "energy_above_hull_meV_per_atom": 0, "magnetic_order": "none"}, "notes_on_the_results": {"notes": ["The free electrons' plasma energy is 3.21 eV (1.2 across c and 5.3 along c). The plasmon is given for light polarised along c, where the crystal conducts best. That polarisation's ε₁ first rises through zero at 0.88 eV, but with an ε₂ of 17 that is too damped to count as a plasmon. The lowest zero that is sharp, or has little loss, is the plasmon at 16.97 eV.", "Up to 8 eV, the mean ε₂ of the transitions between bands has a local peak of 39 at 1.2 eV. For light polarised along c, the ε₂ of the transitions between bands is already over 1 at 0.3 eV, the lowest energy that is looked at, so no onset is given. A clear window, in which it stays under 1 just above the plasmon, is looked for only where the plasmon lies under 5 eV.", "At 633 nm, by axis, ε is 7.1 + 25i across c and −0.15 + 23i along c. Depending on the polarisation, it reflects 54% across c and 56% along c, a contrast of 2 points.", "The absorption of a small sphere of it in water has no strong, clear peak between 0.5 and 5 eV, but rises to 59 μm² per μm³ by 5 eV. The sphere's plasmon needs ε₁ near −3.5 and a small ε₂.", "From 0.3 eV, the lowest energy that is looked at, to 0.79 eV the crystal is hyperbolic: ε₁ is negative for one polarisation and positive for another, and in both larger in size than ε₂. The loss matters least at 0.60 eV, where ε is 38 + 12i across c and −58 + 20i along c. Its upper end is set by the negative ε₁, and just beyond it ε is −11 + 12i along c.", "Its free electrons move almost only along one direction. Such a metal often opens a gap by a Peierls distortion, which needs a larger cell or less symmetry than the relaxation allows."]}, "run_times": {"this_property": ["r²SCAN single point with independent-particle optics (9 atoms, 468 k-points, 147 bands, k·p interpolation between the k-points): 2.3 min on 4 vCPUs (AMD EPYC)."]}}